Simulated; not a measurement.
{"formula": "LaAgO2", "space_group": "R-3m", "property": "Seebeck coefficient against doping and temperature", "of": {"carriers": "holes"}, "method": {"name": "Boltzmann equation at a constant relaxation time, on r²SCAN's bands with spin–orbit coupling", "program": "The DFT code and BoltzTraP2 26.3.1", "known_error": "In our only tests with gaps over 1 eV in r²SCAN, on three oxides and TiCoSb, whose gaps reach 2.2 eV, it fell short of all 14 measured coefficients, typically by a third."}, "notes": ["BoltzTraP2 interpolated the bands from 286 k-points that symmetry leaves distinct, and misses further points near the edges by about 1 meV.", "Each mass is that of one parabolic band with as many holes and the same conductivity or Seebeck coefficient.", "The values without an axis are for grains of all orientations side by side.", "While one sign of carrier conducts, the coefficient depends on how the relaxation time changes with energy, and not on its length. The second set of values has scattering in proportion to the density of states, which in doped crystals missed measurements by more, nearly always falling short, and sometimes had the wrong sign.", "Doping only moves the Fermi level in the static crystal's bands, which is crude at 10²¹ per cm³. Phonon drag and polarons are left out, and whether the crystal can be so doped or so heated isn't calculated.", "The remaining notes are on the crystal's structure and ground state.", "r²SCAN puts Cu's and Ag's filled d levels too high, so such a compound's gap is typically 0.8 to 1.5 eV too narrow, and can close."], "caution": "Some of these results are doubtful; see the notes after them.", "values": {"net_doping_per_cm3": [1e+18, 1e+19, 1e+20, 1e+21], "seebeck_coefficient_microvolt_per_K": {"300 K": [758, 560, 364, 184], "600 K": [859, 661, 464, 270], "900 K": [911, 713, 515, 319]}, "seebeck_coefficient_with_scattering_by_density_of_states_microvolt_per_K": {"300 K": [647, 449, 257, 106], "600 K": [793, 595, 399, 218], "900 K": [874, 676, 479, 289]}, "seebeck_coefficient_by_axis_microvolt_per_K": {"a": {"300 K": [760, 562, 366, 185], "600 K": [850, 651, 453, 259], "900 K": [895, 696, 498, 302]}, "c": {"300 K": [748, 550, 355, 182], "600 K": [898, 700, 503, 314], "900 K": [960, 762, 564, 367]}}, "conductivity_over_relaxation_time_1e18_per_ohm_m_s": {"300 K": [0.011, 0.1, 1.0, 9.0], "600 K": [0.0078, 0.078, 0.78, 7.5], "900 K": [0.0071, 0.071, 0.71, 7.0]}, "conductivity_over_relaxation_time_by_axis_1e18_per_ohm_m_s": {"a": {"300 K": [0.013, 0.13, 1.3, 11], "600 K": [0.0093, 0.093, 0.93, 8.9], "900 K": [0.008, 0.08, 0.8, 7.8]}, "c": {"300 K": [0.0057, 0.057, 0.56, 4.6], "600 K": [0.0048, 0.048, 0.47, 4.7], "900 K": [0.0054, 0.054, 0.54, 5.5]}}, "fermi_level_below_the_valence_band_top_eV": {"300 K": [-0.16, -0.1, -0.04, 0.03], "600 K": [-0.39, -0.27, -0.15, -0.02], "900 K": [-0.63, -0.46, -0.28, -0.09]}, "conductivity_mass_in_electron_masses": {"300 K": [2.7, 2.7, 2.7, 3.1], "600 K": [3.6, 3.6, 3.6, 3.8], "900 K": [3.9, 3.9, 3.9, 4.0]}, "seebeck_mass_in_electron_masses": {"300 K": [7.7, 7.8, 7.9, 8.4], "600 K": [8.5, 8.5, 8.5, 8.6], "900 K": [8.5, 8.5, 8.5, 8.5]}, "highest_power_factor_over_relaxation_time_1e10_W_per_m_K2_s": {"300 K": 30, "600 K": 55, "900 K": 71}, "doping_at_that_power_factor_per_cm3": {"300 K": 1e+21, "600 K": 1e+21, "900 K": 1e+21}, "seebeck_coefficient_at_that_power_factor_microvolt_per_K": {"300 K": 184, "600 K": 270, "900 K": 319}, "gap_of_these_bands_eV": 3.21}, "structure": {"cell": {"a": 3.82, "c": 18.46}, "sites": [["Ag", "3a", 0, 0, 0], ["La", "3b", 0, 0, 0.5], ["O", "6c", 0, 0, 0.1105]], "relaxed_in": "r²SCAN", "starting_structure": "a calculated one from the Materials Project"}, "ground_state": {"method": "r²SCAN", "program": "dft", "energy_above_hull_meV_per_atom": 23, "magnetic_order": "none"}, "notes_on_the_results": {"notes": ["The bands have a gap of 3.21 eV, against a gap of 3.31 eV without spin–orbit coupling. r²SCAN puts empty f bands too low and filled ones too high, so these results would be unreliable if the narrow f bands of La lay near a band edge, which this calculation doesn't tell.", "Within 0.3 eV of their top, the valence bands have maxima at the zone-boundary point k = (0.5, 0, 0.5) (3 valleys), at the zone-boundary point k = (0, 0, 1.5) (one valley, 0.10 eV lower), at the zone-boundary point k = (0.5, 0, 0.5) (3 valleys, 0.11 eV lower), at the zone-boundary point k = (0, 0, 1.5) (one valley, 0.24 eV lower) and further off at other points. Here k is in the reciprocal axes of the conventional cell. Valleys with a barrier of under 15 meV between them count as one.", "The highest power factor is sought among the dopings of 10¹⁷ to 10²¹ per cm³ that give the coefficient the carriers' own sign, and leave the Fermi level within 0.5 eV of the gap. At 300, 600 and 900 K it is still rising at one of those limits."]}, "run_times": {"this_property": ["r²SCAN+SOC single point with band energies, 2 runs (4 atoms, 108 k-points): 19 s (bands at 58 k-points) and 20 s (bands at 24 k-points) on 4 vCPUs (Intel Xeon).", "r²SCAN+SOC single point with band energies (4 atoms, 108 k-points, bands at 240 k-points): 5 s on 16 vCPUs (AMD EPYC).", "BoltzTraP2, band interpolation and Boltzmann transport (4 atoms, 5 bands, 286 irreducible k-points): 10 s on 4 vCPUs (Intel Xeon).", "BoltzTraP2, band interpolation and search for valleys (4 atoms, 5 bands, 286 irreducible k-points): 5 s on 4 vCPUs (Intel Xeon).", "Together these used 4.9 vCPU-minutes."]}}